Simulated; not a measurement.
{"formula": "LaRhPtGa2", "space_group": "P4/nmm", "property": "relaxed structure and formation energy", "method": {"name": "r²SCAN", "program": "our DFT code", "known_error": "On alloys and other crystals with few anions or none in our tests, it missed measured formation enthalpies by 0.05 eV per atom and volumes by 1.5% on average. Its competing phases and elements may have used any of our builds. Put on one zero, their energies agreed within 0.13 meV per atom in nine of ten, but about one magnetic run in fifty ended in another state."}, "notes": ["A learned potential took the relaxation's first steps, and DFT finished it. No distortion of lower symmetry was looked for, except any that an order of spins or orbitals brings, so the crystal may be unstable against one.", "The values with spin–orbit coupling rest on a further run, with no atom moved. All the others leave it out. In our tests on six compounds, our DFT code and VASP differed by 0.01 eV per atom on average in the coupling's effect on the formation energy.", "The hull is built from a list of measured and predicted phases of these elements, in the same method. Most of those were relaxed by a learned potential and then loosely by DFT, which in a few left the potential's cell as it was.", "In our tests the cohesive energies of 22 transition metals missed by 0.4 eV per atom on average, and a compound carries its elements' errors in proportion.", "The states at the Fermi level are averaged over about 0.1 eV.", "A label such as Ga1 counts that element's sites, in the structure's order.", "The formation energy is relative to double hcp La, fcc Rh, fcc Pt and α-Ga."], "structure": {"origin_choice": 2, "cell": {"a": 4.329, "c": 10.24}, "sites": [["La", "2c", 0.25, 0.25, 0.2498], ["Rh", "2c", 0.25, 0.25, 0.6256], ["Pt", "2a", 0.75, 0.25, 0], ["Ga", "2b", 0.75, 0.25, 0.5], ["Ga", "2c", 0.25, 0.25, 0.8693]], "relaxed_in": "r²SCAN", "before_relaxation": {"source": "a calculated one from the Open Quantum Materials Database", "space_group": "P4/nmm", "origin_choice": 2, "cell": {"a": 4.346, "c": 10.348}, "sites": [["La", "2c", 0.25, 0.25, 0.2507], ["Rh", "2c", 0.25, 0.25, 0.6275], ["Pt", "2a", 0.75, 0.25, 0], ["Ga", "2b", 0.75, 0.25, 0.5], ["Ga", "2c", 0.25, 0.25, 0.8685]]}}, "values": {"formation_energy_eV_per_atom": -0.934, "energy_above_hull_meV_per_atom": 92, "cohesive_energy_eV_per_atom": 5.08, "band_gap_eV": 0.0, "states_at_fermi_level_per_eV_per_atom": 0.75, "unenhanced_sommerfeld_coefficient_mJ_per_K2_per_mol_of_atoms": 1.77, "density_g_per_cm3": 9.98, "volume_Å3_per_atom": 19.19, "magnetic_order": "none", "formation_energy_with_spin_orbit_eV_per_atom": -0.922, "band_gap_with_spin_orbit_eV": 0.0, "states_at_fermi_level_with_spin_orbit_per_eV_per_atom": 0.75, "dimensions_of_bonding": 3, "is_polar": false, "nearest_neighbours_Å": {"Rh–Ga": 2.5, "Pt–Ga": 2.54, "La–Ga": 3.29}, "neighbours": {"La": "8 Ga (4 at 3.29 and 4 at 3.35 Å), 4 Rh at 3.32 Å and 4 Pt at 3.35 Å", "Rh": "5 Ga (1 at 2.50 and 4 at 2.52 Å) and 4 La at 3.32 Å", "Pt": "4 Ga at 2.54 Å, 4 Pt at 3.06 Å and 4 La at 3.35 Å [distorted cuboctahedron]", "Ga1": "4 Rh at 2.52 Å, 4 Ga at 3.06 Å and 4 La at 3.35 Å", "Ga2": "1 Rh at 2.50 Å, 4 Pt at 2.54 Å and 4 La at 3.29 Å"}, "shortest_distances_of_other_pairs_Å": {"Rh–Rh": 4.0}, "lowest_mixture_of_other_formulas": [{"formula": "La2RhPt3Ga4", "space_group": "P-4m2", "share_of_atoms": 0.667, "formation_energy_eV_per_atom": -1.055, "structure_is_from": "Alexandria"}, {"formula": "LaRh2Ga2", "space_group": "I4/mmm", "share_of_atoms": 0.333, "formation_energy_eV_per_atom": -0.9, "structure_is_from": "OQMD"}], "energy_above_that_mixture_meV_per_atom": 69}, "notes_on_the_results": {"notes": ["The crystal lies 92 meV per atom above another structure of this formula, one from OQMD in space group P4/nmm too but with its atoms arranged differently. That structure has a formation energy of −1.026 eV per atom and 19.1 Å³ per atom, and is listed with 10 atoms in its primitive cell. On its own mesh of k-points, that structure's gap is zero in r²SCAN.", "No lower state came from starting with parallel or opposed spins. The first, coarse run had moments, which died in the relaxation."]}, "run_times": {"relaxation_and_ground_state": ["The learned potential PET-MAD, first guess at the structure, which DFT may not use (10 atoms): 11 s on 4 vCPUs (AMD EPYC).", "Our DFT code, r²SCAN single point, 9 runs (10 atoms): from 8 s (196 k-points, light settings) to 36 s (192 k-points, spin-polarised, light settings) on 4 vCPUs (Intel Xeon), summing to 3.1 min.", "Our DFT code, r²SCAN single point, 3 runs (20 atoms, spin-polarised, light settings): from 22 s (98 k-points) to 27 s (100 k-points) on 16 vCPUs (Intel Xeon), summing to 71 s.", "Our DFT code, r²SCAN relaxation, 2 runs (10 atoms, 196 k-points, spin-polarised, 4 steps): 14 to 18 s each on 16 vCPUs (Intel Xeon).", "Our DFT code, r²SCAN single point with band energies (10 atoms, 256 k-points, bands at 126 k-points): 10 s on 16 vCPUs (Intel Xeon).", "Our DFT code, r²SCAN single point with density of states (10 atoms, 147 k-points, 1,176-point k-mesh for the density of states): 5 s on 16 vCPUs (AMD EPYC).", "Our DFT code, r²SCAN+SOC single point with density of states (10 atoms, 147 k-points, 1,176-point k-mesh for the density of states): 24 s on 16 vCPUs (AMD EPYC).", "Together these used 51 vCPU-minutes."]}}